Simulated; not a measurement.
{"formula": "SrMgNiGa", "space_group": "R3m", "property": "optical response and colour of a metal", "method": {"name": "r²SCAN", "program": "dft", "known_error": "In our tests on 21 metals, its reflectance near 633 nm missed the measured one by 4 percentage points in the median, but by 19 to 28 in copper, TiN and AuAl₂, and in an earlier test by 38 in VN."}, "notes": ["The spectrum is that of independent particles, without local fields or spin–orbit coupling. The free electrons' damping isn't calculated, but taken as 0.1 eV. The transitions between bands are smeared by 0.1 eV, and their lifetimes, which would smooth peaks and dips, are left out.", "A reflectance is a flat surface's at normal incidence, and the colour is that of its mirror reflection in daylight. They and ε are means over polarisations. The film is free-standing and has that mean ε, and the sunlight is AM1.5G. The sphere is far smaller than the wavelength, and a value for a range is a mean over photon energy. The dip is the lowest clear local minimum from 390 to 750 nm, and its place is only rough.", "The lowest plasmon is taken as the first energy at which ε₁ rises through zero with an ε₂ under 2, or under 5 if that zero is sharp. The strongest peak of energy loss can lie far higher."], "values": {"unscreened_plasma_energy_of_free_electrons_eV": 4.43, "least_unscreened_plasma_energy_over_polarisations_eV": 2.0, "polarisation_of_plasmon_and_onset": "across c", "lowest_plasmon_eV": 3.07, "interband_onset_eV": null, "width_of_clear_window_above_plasmon_eV": 0.0, "reflectance_percent": {"450 nm": 49, "550 nm": 56, "633 nm": 48, "650 nm": 49}, "permittivity_at_633_nm": {"ε1": -1.9, "ε2": 9.4}, "dip_in_reflectance": {"wavelength_nm": 400, "reflectance_percent": 26}, "interband_ε2": {"0.5 eV": 58, "0.75 eV": 39, "1 eV": 28, "1.25 eV": 18, "1.5 eV": 8.8, "2 eV": 9.7, "3 eV": 4.3, "5 eV": 4.1}, "plasmonic_quality_−ε1/ε2_at_633_nm": 0.21, "colour_CIELAB": {"L*": 78, "a*": -9, "b*": 5, "C*": 10}, "sunlight_absorbed_by_an_opaque_piece_percent": 38, "daylight_through_a_10_nm_film_percent": 41, "width_of_hyperbolic_range_eV": 0.04, "absorption_of_a_small_sphere_in_water_um2_per_um3": {"400 to 700 nm": 35, "700 to 1350 nm": 6.2}, "mean_interband_ε2_from_800_to_2500_nm": 28}, "structure": {"cell": {"a": 4.286, "c": 17.542}, "sites": [["Sr", "3a", 0, 0, 0], ["Mg", "3a", 0, 0, 0.1861], ["Ni", "3a", 0, 0, 0.4639], ["Ga", "3a", 0, 0, 0.7914]], "relaxed_in": "r²SCAN", "starting_structure": "a calculated one from the Alexandria database"}, "ground_state": {"method": "r²SCAN", "program": "dft", "energy_above_hull_meV_per_atom": 113, "magnetic_order": "none"}, "notes_on_the_results": {"notes": ["The free electrons' plasma energy is 4.43 eV (5.2 across c and 2.0 along c). The plasmon is given for light polarised across c, where the crystal conducts best. With the transitions between bands, the lowest plasmon lies at 3.07 eV, where that polarisation's ε₁ rises through zero and ε₂, with the free electrons' part, is 3.6. With such a loss a zero counts only if its width is under a fifth of its energy, and this one's width is 0.49 eV. By axis, the lowest plasmons are: 3.07 eV across c and none under 8 eV (a zero at 0.34 eV is too damped) along c.", "Up to 8 eV, the mean ε₂ of the transitions between bands has local peaks of 67 at 0.4 eV, 11 at 2.1 eV and 9.4 at 3.6 eV. For light polarised across c, the ε₂ of the transitions between bands is already over 1 at 0.3 eV, the lowest energy that is looked at, so no onset is given. It is over 1 at the plasmon, so no clear window, in which it would stay under 1, opens there.", "At 633 nm, by axis, ε is −3.7 + 8.9i across c and 1.6 + 11i along c. Depending on the polarisation, it reflects 51% across c and 40% along c, a contrast of 11 points.", "Between 0.5 and 5 eV, a small sphere of it in water absorbs with its most prominent peak at 2.88 eV, where its cross-section for each volume is 63 μm² per μm³ and ε is −2.5 + 3.7i for the polarisation that absorbs most. By 5 eV that cross-section has risen further, to 103. The sphere's plasmon needs ε₁ near −3.5 and a small ε₂.", "From 1.72 eV to 2.69 eV, ε₁ is negative for one polarisation and positive for another, and that is the widest of several such stretches. But to count as hyperbolic it has to be larger in size than ε₂ in both, and no such range is 0.05 eV wide. Within that stretch it comes nearest at 1.84 eV, where ε is −6.0 + 6.8i across c and 3.1 + 9.7i along c."]}, "run_times": {"this_property": ["r²SCAN single point with independent-particle optics (4 atoms, 700 k-points, 175-point k-mesh for the optics, 64 bands, k·p interpolation between the k-points): 36 s on 4 vCPUs (AMD EPYC)."]}}